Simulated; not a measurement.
{"formula": "Tl3Cu2O4", "space_group": "C2/c", "property": "band gap", "method": {"name": "HSE06, without phonons or spin–orbit coupling, but for the values that name the coupling", "program": "dft", "known_error": "In our tests on nine magnetic oxides of copper, HSE06's gap was always wider than the measured one, by 1.4 eV on average."}, "notes": ["Whether the gap is direct is judged in the zone of the magnetic cell, which is twice as large as the crystal's primitive cell and folds its bands.", "That is with the moments along c, and is only an estimate, since a magnet's band edges may be other states in the two methods.", "The remaining notes are on the crystal's structure and ground state.", "r²SCAN binds monovalent Cu in oxides too weakly against divalent Cu and the metal, by about 0.1 eV for each Cu atom in our test against measurement. So it makes Cu₂O unstable against CuO and Cu, though the real one is stable.", "r²SCAN can choose the wrong magnetic order, or give one to a crystal that really has none."], "caution": "The crystal's structure or ground state is in some doubt; see the notes after the results.", "structure": {"cell": {"a": 16.852, "b": 7.158, "c": 5.48, "beta": 108.99}, "sites": [["Tl", "4e", 0, 0.1736, 0.25], ["Tl", "8f", 0.1347, 0.3369, 0.9027], ["Cu", "8f", 0.1881, 0.1086, 0.4629], ["O", "8f", 0.1236, 0.0255, 0.6678], ["O", "8f", 0.2489, 0.276, 0.7205]], "relaxed_in": "r²SCAN", "starting_structure": "a calculated one from the Alexandria database"}, "values": {"band_gap_eV": 1.09, "gap_type": "direct", "least_direct_gap_eV": 1.09, "band_gap_with_spin_orbit_eV": 1.07, "sizes_of_the_largest_moments_within_atomic_spheres_μB": {"Cu": 0.68}}, "ground_state": {"method": "r²SCAN", "program": "dft", "energy_above_hull_meV_per_atom": 36, "band_gap_eV": 0.23, "band_gap_with_spin_orbit_eV": 0.21, "magnetic_order": "antiferromagnetic"}, "notes_on_the_results": {"notes": ["The gap with spin–orbit coupling is HSE06's, less the 0.02 eV that the coupling takes from the gap in r²SCAN on this structure.", "The coupling changes the ground state's gap by at most a third, and on average narrows its direct gaps by under a third of the least one, so the bands are taken not to be inverted by it.", "The remaining notes are on the crystal's structure and ground state.", "In its magnetic order, a distortion shifts atoms by up to 0.05 Å, which is averaged out in the structure that is given.", "The ground state's band edges weren't searched for again with spin–orbit coupling, so its gap with that may be too wide."]}, "run_times": {"this_property": ["HSE06 single point with band energies, 2 runs (36 atoms, 15 k-points, spin-polarised): 95 s (bands at 4 k-points) and 2.7 min (bands at 8 k-points) on 32 vCPUs."]}}